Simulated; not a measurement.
{"formula": "Sr2MgPd3Ga4", "space_group": "P-4m2", "property": "plasma frequency and Fermi velocity", "method": {"name": "r²SCAN", "program": "The DFT code and BoltzTraP2 26.3.1", "known_error": "In our tests on 28 metals, its plasma frequencies missed the measured ones by 13% in the median and were mostly too high, most of all in the magnets Fe and FeSn, at 1.7 and 2.6 times the measured."}, "notes": ["BoltzTraP2 interpolated the bands from 654 irreducible k-points. The sums over the Fermi surface are at 300 K, without spin–orbit coupling. The plasma frequency is Drude's, unscreened. All electrons are taken to have one mean free path λ, which isn't calculated. Correlations that make electrons heavier are left out."], "values": {"plasma_frequency_eV": 4.96, "rms_fermi_velocity_1e5_m_per_s": 5.85, "resistivity_times_mean_free_path_1e-16_ohm_m2": 12.3, "lowest_plasma_frequency_eV": 3.96, "highest_plasma_frequency_eV": 5.39, "resistivity_times_mean_free_path_along_best_axis_1e-16_ohm_m2": 10.1, "resistivity_times_mean_free_path_along_worst_axis_1e-16_ohm_m2": 21.4}, "structure": {"cell": {"a": 4.372, "c": 10.835}, "sites": [["Sr", "2g", 0, 0.5, 0.2584], ["Mg", "1a", 0, 0, 0], ["Pd", "1b", 0.5, 0.5, 0], ["Pd", "2g", 0, 0.5, 0.6233], ["Ga", "1c", 0.5, 0.5, 0.5], ["Ga", "1d", 0, 0, 0.5], ["Ga", "2g", 0, 0.5, 0.8591]], "relaxed_in": "r²SCAN", "starting_structure": "a calculated one from the Alexandria database"}, "ground_state": {"method": "r²SCAN", "program": "dft", "energy_above_hull_meV_per_atom": 82, "magnetic_order": "none"}, "notes_on_the_results": {"notes": ["The plasma frequency is 5.39 eV in the ab plane and 3.96 along c, with a root mean square of 4.96. On their own k-mesh, these sums have 0.57 states per eV and atom at the Fermi level.", "The resistivity times λ is 10.1 × 10⁻¹⁶ Ω m² in the ab plane and 21.4 along c, with a harmonic mean of 12.3."]}, "run_times": {"this_property": ["r²SCAN single point with band energies (10 atoms, 256 k-points, bands at 50 k-points): 29 s on 4 vCPUs (AMD EPYC).", "r²SCAN single point with band energies, 6 runs (10 atoms, 256 k-points): from 13 s (bands at 105 k-points) to 38 s (bands at 320 k-points) on 16 vCPUs (AMD EPYC), summing to 2.6 min.", "BoltzTraP2, band interpolation and Boltzmann transport, 4 runs (10 atoms, 10 bands): from 6 s (50 irreducible k-points) to 12 s (654 irreducible k-points) on 4 vCPUs (AMD EPYC), summing to 35 s.", "Together these used 45 vCPU-minutes."]}}